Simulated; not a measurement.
{"formula": "TlInPaBr6", "space_group": "P-31c", "property": "band gap", "method": {"name": "HSE06, without phonons or spin–orbit coupling", "program": "dft", "known_error": "We have no test on such magnets, and in our tests on four magnetic dioxides of actinides HSE06 missed the measured gap by 0.3 eV on average."}, "notes": ["Spin–orbit coupling, which is left out, splits a partly filled f shell, and may change this gap markedly.", "The remaining notes are on the crystal's structure and ground state.", "Few compounds of Pa have been made, so a missing competing phase is likelier than usual.", "A partly filled 5f shell has several states in r²SCAN, and a calculation can end in one that is up to 0.1 eV per atom above the lowest, with another gap and another ranking of the magnetic orders.", "r²SCAN puts the filled 5f levels of protactinium too high and the empty ones too low, so the real gap may be much wider than r²SCAN's, as it was by 1.5 to 2 eV in our tests of three dioxides.", "r²SCAN+rVV10 can choose the wrong magnetic order, or give one to a crystal that really has none."], "caution": "The crystal's structure or ground state is in some doubt; see the notes after the results.", "structure": {"cell": {"a": 8.001, "c": 12.547}, "sites": [["Tl", "2b", 0, 0, 0], ["In", "2c", "1/3", "2/3", 0.25], ["Pa", "2d", "2/3", "1/3", 0.25], ["Br", "12i", 0.0412, 0.3804, 0.6236]], "relaxed_in": "r²SCAN+rVV10", "starting_structure": "a calculated one from the Alexandria database"}, "values": {"band_gap_eV": 3.31, "gap_type": "direct", "valence_top_at": "M", "conduction_bottom_at": "M", "least_direct_gap_eV": 3.31, "band_gap_with_spin_orbit_eV": null}, "ground_state": {"method": "r²SCAN+rVV10", "program": "dft", "energy_above_hull_meV_per_atom": 44, "band_gap_eV": 1.22, "band_gap_with_spin_orbit_eV": 0.94, "magnetic_order": "ferromagnetic", "kind_of_order_is_decided_in_this_method": false}, "notes_on_the_results": {"notes": ["Both edges belong to the majority spin.", "The valence bands are as high at Γ, to within 0.01 eV.", "HSE06 with spin–orbit coupling isn't set up here for magnets. The change that the coupling makes in r²SCAN+rVV10 would leave a gap of 3.02 eV, but what it does to this partly filled shell there needn't hold in HSE06.", "The remaining notes are on the crystal's structure and ground state.", "The ground state's moments on protactinium are the spins alone, without the orbital moments that spin–orbit coupling brings. The real moments on protactinium, and their order, may be quite different, or they may vanish.", "The magnetic order is undecided, since the lowest states are too close to rank with confidence. The spins lie 7.8 Å or more apart and hardly couple, so they would be paramagnetic at all but the lowest temperatures."]}, "run_times": {"this_property": ["HSE06 single point with band energies (18 atoms, 12 k-points, bands at 2 k-points, spin-polarised): 4.8 min on 16 vCPUs (Intel Xeon).", "HSE06 single point with band energies (18 atoms, 12 k-points, bands at 2 k-points, spin-polarised): 1.9 min on 32 vCPUs (AMD EPYC).", "PBEsol+U single point, 2 runs (18 atoms, 2×2×2 k-mesh, spin-polarised): 23 to 24 s each on 4 vCPUs (Intel Xeon).", "PBEsol+U search for the lowest filling of the orbitals (18 atoms, 2×2×2 k-mesh, spin-polarised, light settings): 18 s on 4 vCPUs (Intel Xeon).", "Together these used 2.4 vCPU-hours."]}}